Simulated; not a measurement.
{"formula": "CdZnS2", "space_group": "Pmc2_1", "property": "point defect", "of": {"defect": "Cd vacancy"}, "method": {"name": "HSE06 supercell at one k-point, with the atoms held where r²SCAN left them after a search in PBEsol, and corrected for its size", "program": "VASP 6.6.1, with our DFT code for the band gap and the permittivities, and pydefect 0.10.1 for the correction", "known_error": "This sort of defect wasn't checked systematically, but donors' levels deeper than 0.1 eV were 0.3 eV from measured ones on average, and anion vacancies' 0.5 eV; it binds localised holes less deeply than our study in r²SCAN, by up to 2 eV in the widest gaps."}, "notes": ["Charges from +4 to −2 were calculated, in a supercell of 48 atoms whose images lie 9.5 Å apart. There, at one mean-value k-point, away from Γ, VASP relaxed 46 defect structures with PBEsol, and then, with r²SCAN, the best at each charge that the defect held. A relaxation stops, often at its first step in the second functional, once it is predicted to gain under 4 meV more in the first or 8 meV in the second, and that gain is counted. One that runs out of steps may have up to 50 meV left. The size correction (after Kumagai and Oba) uses a static permittivity of 8.6 to 9.1 by axis.", "At a charge of 0 or above, the vacancy's holes can bond the anions around it in many ways. So further starting structures brought those anions together, or moved one towards the empty site. The most promising new structures, if any, were also relaxed in r²SCAN, and count where it finds them clearly lower. A still lower one isn't ruled out.", "Only the nearest neighbours are listed, so longer bonds may be left out.", "The remaining notes are on the crystal's structure and ground state.", "The gap in r²SCAN is typically 20 to 30% too narrow, by our tests."], "caution": "Some of these results are doubtful; see the notes after them.", "values": {"host_band_gap_eV": 2.62, "stable_charges": [2, 0, -2], "further_charges_may_be_stable": true, "transition_levels": [{"charges": "+2/0", "above_valence_band_eV": 0.77, "below_conduction_band_eV": 1.85}, {"charges": "0/-2", "above_valence_band_eV": 1.04, "below_conduction_band_eV": 1.58}]}, "structure": {"cell": {"a": 3.951, "b": 6.937, "c": 6.516}, "sites": [["Cd", "2a", 0, 0.1718, 0], ["Zn", "2b", 0.5, 0.338, 0.4961], ["S", "2a", 0, 0.1803, 0.3903], ["S", "2b", 0.5, 0.3533, 0.8548]], "relaxed_in": "r²SCAN", "starting_structure": "a calculated one from the Alexandria database"}, "ground_state": {"method": "r²SCAN", "program": "our DFT code", "energy_above_hull_meV_per_atom": 13, "magnetic_order": "none"}, "notes_on_the_results": {"notes": ["VASP then ran HSE06 on four of the defect's structures and on the perfect cell, with the atoms held. Those are the states that were stable in r²SCAN or might become so, and the hybrid hasn't tested any other charge. The valence-band top is the perfect cell's highest level, moved by r²SCAN's step from its k-point to the true top, and the gap of 2.6 eV is HSE06's by our DFT code.", "As the Fermi level rises through the gap, the defect's charge goes from +2 to 0, then −2. (+2/0) lies 0.77 eV above the valence-band top and 1.85 eV below the conduction-band bottom. It takes more than one electron at once, and there the charge +1 lies at most 0.77 eV higher (which is what a free hole adds to the charge of 0), so the size of any negative U isn't known. (0/−2) lies 1.04 eV above the valence-band top and 1.58 eV below the conduction-band bottom. It takes more than one electron at once (negative U), and there the charge −1 lies 0.13 eV higher.", "Counting from the valence-band top, the study from r²SCAN's energies, in the same gap, has (+2/−1) unsettled at 0.67 eV; (−1/−2) at 1.16 eV. That study's energy at a charge of −1 isn't plain r²SCAN's, whose self-interaction tends to spread a carrier. The trapped hole's energy is taken from its orbital, as calculated in the same structure without that carrier.", "At a charge of −2, its 4 nearest S (at first 2.54 Å away) move about 0.15 Å inwards. At a charge of 0, one S atom nearby moves 1.1 Å, and then has 1 S at 2.11 Å, 1 Zn at 2.44 Å and 1 Cd at 2.55 Å, while one other S atom moves 1.0 Å. At a charge of +2, one S atom nearby moves 2.9 Å, into the empty site, and then has 2 S at 2.11 Å.", "With self-interaction taken out, the study in r²SCAN traps a hole 1.16 eV from the valence-band top, at a charge of −1. Methods can differ by half an eV or more on such a carrier, even on one structure.", "HSE06 often makes so wide a gap too narrow, by a few tenths of an eV or, in the widest, by over 2 eV, so levels may lie further from one edge or both than is given, and one just inside the true gap may be missed.", "Another form of this crystal is 5 meV per atom lower, so this one may be unstable to a distortion that this supercell can't hold."]}, "run_times": {"this_property": ["Our DFT code, r²SCAN single point (8 atoms, 54 k-points): 10 s on 4 vCPUs (AMD EPYC).", "Our DFT code, HSE06 single point (8 atoms, 54 k-points): 39 s on 16 vCPUs (AMD EPYC).", "Our DFT code, r²SCAN single point with band energies (8 atoms, 108 k-points, bands at 4 k-points): 12 s on 4 vCPUs (AMD EPYC).", "Our DFT code, r²SCAN DFPT Γ-point phonons, permittivity and Born charges with their ground state (8 atoms, 90 k-points, further k-points of its own for the field's response): 36 s on 16 vCPUs (AMD EPYC).", "pydefect, finite-size charge corrections, 56 runs: 2 to 4 s each on 4 vCPUs, summing to 2.0 min.", "Its runs, timed or not, include those on the perfect crystal, and the semilocal search for the defect's structures."]}}